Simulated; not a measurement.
{"material": "amorphous Ge₂₆Sb₁₇Se₅₇", "nominal_atomic_percent": {"Ge": 26.0, "Sb": 17.0, "Se": 57.0}, "how_its_cells_were_made": "A learned potential (a NEP) cooled 6 melts of about 100 atoms (starting temperature 1200 K) at 0.7 K/ps, under 0.3 GPa, and another, PET-MAD, annealed them. VASP, in r²SCAN+rVV10 without spin, then relaxed each glass's atoms and volume at 0 K. The melts were cooled under a load, which was chosen to bring six trial glasses near their measured densities. So fast a quench leaves more disorder than a real glass has, and the composition may really crystallise or unmix.", "cell": "Number 4 of 6. One cell's values scatter about the glass's.", "atoms_in_the_cell": {"Ge": 27, "Sb": 18, "Se": 59}, "structure": {"method": "A learned potential's quench, last relaxed in r²SCAN+rVV10 by our DFT code.", "cubic_cell_side_angstrom": 14.583, "positions_angstrom": {"Ge": [[0.42, 10.86, 5.61], [14.18, 7.66, 10.06], [8.41, 12.46, 11.42], [8.93, 9.18, 12.64], [10.82, 14.03, 13.52], [6.68, 5.13, 12.81], [2.62, 14.13, 7.57], [6.47, 8.03, 6.74], [3.11, 9.43, 3.35], [11.88, 2.94, 5.72], [8.68, 1.02, 5.59], [13.9, 3.11, 2.77], [8.86, 14.58, 1.82], [6.81, 8.47, 3.43], [0.29, 9.11, 13.61], [2.5, 9.85, 14.39], [2.68, 6.52, 13.39], [6.18, 0.59, 5.1], [12.07, 5.89, 2.92], [3.28, 1.4, 14.07], [14.33, 10.4, 7.93], [5.51, 4.25, 0.21], [4.51, 1.74, 3.68], [14.02, 10.83, 2.37], [13.93, 4.27, 10.22], [7.75, 4.97, 5.67], [5.87, 2.26, 1.66]], "Sb": [[10.76, 4.48, 9.01], [6.26, 7.56, 14.1], [11.35, 11.73, 3.48], [4.43, 3.06, 7.11], [12.58, 13.49, 6.66], [3.54, 4.86, 10.39], [12.16, 5.62, 0.12], [9.28, 5.35, 12.37], [6.83, 0.24, 8.88], [2.92, 8.59, 6.97], [0.41, 4.87, 5.5], [4.24, 13.09, 12.07], [9.91, 9.35, 9.52], [1.6, 0.67, 11.02], [9.98, 8.27, 5.21], [12.81, 2.97, 13.75], [13.58, 12.29, 13.82], [4.58, 13.12, 1.96]], "Se": [[10.03, 9.55, 2.92], [5.16, 7.2, 4.96], [13.23, 9.14, 0.72], [5.28, 10.18, 2.52], [8.86, 7.79, 14.51], [3.33, 7.78, 0.7], [5.64, 0.39, 0.15], [0.33, 6.76, 13.1], [6.09, 4.38, 10.68], [14.3, 9.14, 4.18], [11.1, 8.92, 11.78], [11.4, 11.29, 6.06], [11.07, 11.78, 14.28], [7.63, 8.64, 10.73], [12.79, 8.63, 8.12], [6.26, 6.02, 1.62], [5.11, 13.9, 7.05], [12.81, 14.17, 12.2], [8.83, 14.07, 7.52], [2.23, 1.96, 8.11], [12.7, 2.68, 8.95], [1.99, 11.2, 1.73], [0.25, 2.31, 4.81], [2.68, 12.97, 9.91], [2.87, 10.92, 5.6], [13.69, 12.52, 8.81], [1.92, 13.88, 13.37], [2.84, 0.16, 3.03], [3.72, 7.27, 11.4], [12.54, 5.32, 6.08], [3.74, 3.73, 4.71], [7.93, 11.22, 13.37], [11.04, 0.84, 0.79], [14.57, 1.94, 0.87], [3.95, 1.57, 11.62], [9.46, 3.23, 10.83], [7.75, 9.72, 5.62], [9.94, 4.22, 14.58], [0.76, 5.67, 8.95], [14.26, 10.62, 11.89], [14.53, 13.09, 4.93], [8.84, 0.03, 12.28], [4.16, 5.48, 7.89], [6.47, 13.26, 3.72], [6.45, 12.47, 10.03], [9.47, 3.31, 6.69], [11.53, 3.38, 3.13], [9.1, 6.21, 3.95], [5.04, 9.08, 8.33], [12.32, 5.83, 10.98], [10.19, 11.94, 10.01], [8.08, 2.32, 2.49], [1.68, 9.59, 9.09], [0.11, 5.38, 2.81], [4.24, 10.57, 12.99], [10.05, 14.1, 4.03], [0.51, 3.38, 12.1], [3.11, 4.32, 14.26], [8.06, 6.54, 7.61]]}}, "density": {"method": "The volume that VASP's r²SCAN+rVV10 gave after the learned potential's quench.", "known_error": "It was about 4% under the measured density in 32 chalcogenide glasses and films.", "g_per_cm3": 4.72}, "thermal_conductivity": {"method": "Calculated by the harmonic theory of Allen and Feldman, in r²SCAN+rVV10 without spin, by our plane-wave PAW DFT code. That relaxed the cell's atoms again at its volume, to 0.003 eV/Å, and found its force constants by perturbation theory, at 300 eV and Γ. They were interpolated to 4×4×4 wavevectors, with the long-ranged forces of the Born charges. A mode's diffusivity sums its couplings to the others by the heat flux, and we gave that sum's delta function a Gaussian's standard deviation of 0.37 meV, which is four spacings of the lower half of the modes. The modes have Bose–Einstein statistics, and the structure is frozen at every temperature. Anharmonicity, the long free paths of sound waves, any electrons' heat and a film's interfaces are left out.", "known_error": "It usually reads low, and it failed its check on changes. For about 35 chalcogenide glasses and films at room temperature, it gave a median of about 0.75 of the measured value, and 0.6 to 1.15 for eight in ten. Most bulk selenides read about 0.7, as did Ge₂Sb₂Te₅, the best-measured film, while one laboratory's films and two Te-rich glasses mostly read high. It followed the changes among bulk Ge–Ga–Se glasses, but among like tellurides it did worse than assuming none. Other temperatures are unchecked, and many such glasses soften or crystallise below 600 K.", "at_300_k_w_per_m_k": 0.154, "along_x_y_and_z_at_300_k_w_per_m_k": [0.16, 0.138, 0.163], "by_temperature_w_per_m_k": {"100 K": 0.138, "150 K": 0.147, "200 K": 0.151, "250 K": 0.153, "300 K": 0.154, "400 K": 0.155, "500 K": 0.155, "600 K": 0.156}}, "dielectric_response": {"method": "Perturbation theory in r²SCAN+rVV10 by our DFT code, on one shifted k-point, with the ions' part from the harmonic modes at Γ. One soft mode can dominate that part in a cell.", "known_error": "These weren't checked against measurements, and defect levels in a quenched cell's gap can inflate them. In 99 chalcogenide cells the electronic constant was a median 6% above that of a method in VASP, and the static one 9%. In this cell, the program warned that the k-points may be too few for this response.", "electronic_dielectric_constant": 10.0, "static_dielectric_constant": 19.3, "mean_born_charges_e": {"Ge": 2.14, "Sb": 2.49, "Se": -1.74}}, "run_times": ["r²SCAN+rVV10 relaxation, perturbation theory with a field and Allen–Feldman sums in our DFT code (104 atoms): 1,750 s on 16 vCPUs (Intel Xeon)."]}